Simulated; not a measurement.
{"formula": "Co4Ni7Ir", "space_group": "P-1", "property": "relaxed structure and formation energy", "method": {"name": "r²SCAN", "program": "dft", "known_error": "On magnetic metals in our tests, it missed measured formation enthalpies by 0.08 eV per atom and volumes by 2% on average. Its competing phases and elements may have used any of our builds. Put on one zero, their energies agreed within 0.13 meV per atom in nine of ten, but about one magnetic run in fifty ended in another state."}, "notes": ["A learned potential took the relaxation's first steps, and DFT finished it. No distortion of lower symmetry was looked for, except any that an order of spins or orbitals brings, so the crystal may be unstable against one.", "The values with spin–orbit coupling rest on a further run, with no atom moved and the spins started along c. All the others leave it out.", "The hull is built from a list of measured and predicted phases of these elements, in the same method. Most of those were relaxed by a learned potential and then loosely by DFT, which in a few left the potential's cell as it was.", "In our tests the cohesive energies of 22 transition metals missed by 0.4 eV per atom on average, and a compound carries its elements' errors in proportion.", "The states at the Fermi level are averaged over about 0.1 eV.", "A label such as Co1 counts that element's sites, in the structure's order.", "The formation energy is relative to ferromagnetic fcc Co (lower in r²SCAN than its usual form), ferromagnetic fcc Ni and fcc Ir.", "Our list of phases has no other structure of this formula, so none was compared.", "r²SCAN puts the magnetic metals Cr, Fe and Co too low in energy beside many of their compounds, so one that has been made can seem unstable, most of all where that element is among its competing phases. In our tests, the formation energies of CoSb, Co₂P, Zr₂Co, HfCo₂, FeGe, FeSi and Cr₃Si lay about 0.1 to 0.2 eV per atom above measured ones, but those of Pt's alloys with Cr or Fe (CrPt₃, FePt, FePt₃ and Fe₃Pt) lay about as far below.", "r²SCAN can give a metal moments that are too large, or that the real one lacks, and can choose the wrong order."], "values": {"formation_energy_eV_per_atom": -0.004, "energy_above_hull_meV_per_atom": 16, "cohesive_energy_eV_per_atom": 4.89, "band_gap_eV": 0.0, "states_at_fermi_level_per_eV_per_atom": 0.86, "unenhanced_sommerfeld_coefficient_mJ_per_K2_per_mol_of_atoms": 2.03, "density_g_per_cm3": 10.57, "volume_Å3_per_atom": 10.98, "magnetic_order": "ferromagnetic", "kind_of_order_is_decided_in_this_method": true, "net_moment_μB_per_formula_unit": 13.26, "formation_energy_with_spin_orbit_eV_per_atom": -0.006, "band_gap_with_spin_orbit_eV": 0.0, "states_at_fermi_level_with_spin_orbit_per_eV_per_atom": 0.86, "dimensions_of_bonding": 3, "is_polar": false, "nearest_neighbours_Å": {"Co–Co": 2.43, "Co–Ni": 2.43, "Ni–Ni": 2.43, "Ni–Ir": 2.5}, "neighbours": {"Co1": "8 Ni at 2.43 to 2.56 Å, 3 Co (1 at 2.43, 1 at 2.46 and 1 at 2.49 Å) and 1 Ir at 2.52 Å [cuboctahedron]", "Co2": "3 Co (1 at 2.43, 1 at 2.46 and 1 at 2.49 Å) and 9 Ni at 2.44 to 2.54 Å [cuboctahedron]", "Ni1": "6 Ni (2 at 2.46 and 4 at 2.48 Å), 4 Co (2 at 2.51 and 2 at 2.54 Å) and 2 Ir at 2.52 Å [cuboctahedron]", "Ni2 and Ni3": "6 Co at 2.43 to 2.56 Å, 5 Ni at 2.43 to 2.53 Å and 1 Ir at 2.51 to 2.54 Å [cuboctahedron]", "Ni4": "7 Ni at 2.46 to 2.58 Å, 3 Co (2 at 2.49 and 1 at 2.54 Å) and 2 Ir at 2.50 Å [cuboctahedron]", "Ir": "10 Ni at 2.50 to 2.54 Å and 2 Co at 2.52 Å [cuboctahedron]"}, "lowest_mixture_of_other_formulas": [{"formula": "CoNi", "space_group": "Pmma", "share_of_atoms": 0.619, "formation_energy_eV_per_atom": -0.024, "structure_is_from": "our own calculations"}, {"formula": "CoNi8", "space_group": "I4/mmm", "share_of_atoms": 0.214, "formation_energy_eV_per_atom": -0.007, "structure_is_from": "Alexandria"}, {"formula": "NiIr", "space_group": "I4_1/amd", "share_of_atoms": 0.167, "formation_energy_eV_per_atom": -0.021, "structure_is_from": "Alexandria"}], "energy_above_that_mixture_meV_per_atom": 16}, "structure": {"cell": {"a": 4.276, "b": 5.049, "c": 6.523, "alpha": 79.08, "beta": 72.69, "gamma": 89.77}, "sites": [["Co", "2i", 0.0043, 0.6685, 0.3388], ["Co", "2i", 0.4994, 0.9158, 0.3379], ["Ni", "1a", 0, 0, 0], ["Ni", "2i", 0.0002, 0.8382, 0.6644], ["Ni", "2i", 0.5001, 0.4159, 0.3373], ["Ni", "2i", 0.4994, 0.7558, 0.9993], ["Ir", "1c", 0, 0.5, 0]], "relaxed_in": "r²SCAN", "before_relaxation": {"source": "a calculated one from the Alexandria database", "space_group": "P-1", "cell": {"a": 4.339, "b": 5.063, "c": 6.627, "alpha": 79.15, "beta": 71.59, "gamma": 89.79}, "sites": [["Co", "2i", 0.0043, 0.6689, 0.3381], ["Co", "2i", 0.4997, 0.915, 0.3375], ["Ni", "1a", 0, 0, 0], ["Ni", "2i", 0.002, 0.8374, 0.6635], ["Ni", "2i", 0.4974, 0.4153, 0.3387], ["Ni", "2i", 0.4987, 0.7543, 0.9999], ["Ir", "1c", 0, 0.5, 0]]}}, "run_times": {"relaxation_and_ground_state": ["The learned potential PET-OMat, first guess at the structure, which DFT may not use (12 atoms): 10 s on 4 vCPUs (AMD EPYC).", "r²SCAN single point (12 atoms, 84 k-points, spin-polarised): 31 s on 4 vCPUs (AMD EPYC).", "r²SCAN single point, 44 runs: from 12 s (12 atoms, 384 k-points, light settings) to 2.3 min (24 atoms, 360 k-points, spin-polarised) on 16 vCPUs (AMD EPYC), summing to 44 min.", "r²SCAN relaxation, 5 runs (spin-polarised): from 41 s (12 atoms, 280 k-points, 5 steps) to 5.2 min (12 atoms, 280 k-points, 11 steps) on 16 vCPUs (AMD EPYC), summing to 13 min.", "r²SCAN single point, 7 runs (12 atoms, 384 k-points, spin-polarised, light settings): 2.8 to 7.0 min each on 16 vCPUs (AMD EPYC), summing to 35 min.", "r²SCAN single point with band energies, 3 runs (12 atoms, 700 k-points, spin-polarised): from 63 s (bands at 289 k-points) to 71 s (bands at 290 k-points) on 16 vCPUs (AMD EPYC), summing to 3.3 min.", "r²SCAN single point with density of states (12 atoms, 144 k-points, 1,152-point k-mesh for the density of states, spin-polarised): 33 s on 16 vCPUs (AMD EPYC).", "r²SCAN+SOC single point with density of states (12 atoms, 144 k-points, 1,152-point k-mesh for the density of states): 2.8 min on 16 vCPUs (AMD EPYC).", "Together these used 26 vCPU-hours."]}}